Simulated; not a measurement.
{"formula": "Sr2InOsO6", "space_group": "P2_1/c", "property": "dielectric response", "method": {"name": "r²SCAN finite displacements for the vibrations and the Born charges, by forces and Berry phases, and HSE06 perturbation theory for the electronic permittivity, at 0 K, in its magnetic order and averaged over that order's domains", "program": "dft", "known_error": "In our tests of this method on magnetic insulators in which HSE06 gave a value, most of them with a U, the electronic permittivity was typically 5% from the measured one (12 crystals, whose mean errors reached 10%), and the static one typically 7% (15, many measured at room temperature, whose mean errors reached 21%), but no tested crystal had a moment on a 4d or 5d metal."}, "notes": ["Perturbation theory here doesn't take r²SCAN with spin, so the electronic permittivity is HSE06's, on the same structure.", "The indices and the reflectance, at normal incidence, hold well below the gap and above the vibrations, and the polarisability is by Clausius and Mossotti's relation. A single permittivity is a mean over directions, and the single index and the reflectance follow from the mean electronic permittivity. The principal indices are listed lowest first, and the birefringence is their spread.", "Tensors have x along a and y in the plane of a and b, and a Born tensor is that of the atom at its site's listed position, with a row for each direction of the field. An element's sites are numbered in the structure's order.", "The listed frequencies are harmonic, at Γ and transverse, with each degenerate set given once. Stability away from Γ wasn't calculated.", "The values leave out spin–orbit coupling.", "The remaining notes are on the crystal's structure and ground state.", "With spin–orbit coupling a gap in r²SCAN is usually too narrow, so it needn't be nearer the real one than the gap without.", "The magnetic orders were compared without spin–orbit coupling, which is strong on Os, and can change which is lowest.", "r²SCAN can choose the wrong magnetic order, or give one to a crystal that really has none."], "caution": "Some of these results are doubtful; see the notes after them.", "structure": {"cell": {"a": 5.701, "b": 5.718, "c": 9.858, "beta": 125.16}, "sites": [["Sr", "4e", 0.2566, 0.0318, 0.7502], ["In", "2a", 0, 0, 0], ["Os", "2d", 0.5, 0, 0.5], ["O", "4e", 0.1914, 0.0145, 0.2614], ["O", "4e", 0.263, 0.7049, 0.0361], ["O", "4e", 0.3348, 0.226, 0.0376]], "relaxed_in": "r²SCAN", "starting_structure": "a calculated one from the Materials Project"}, "values": {"static_permittivity": 17.3, "electronic_permittivity": 4.59, "ionic_permittivity": 12.7, "refractive_index": 2.14, "principal_refractive_indices": [2.136, 2.145, 2.145], "birefringence": 0.01, "reflectance_below_the_gap": 0.132, "electronic_polarisability_Å3_per_formula_unit": 17.1, "static_permittivity_tensor": [[16.2, 0, -0.1], [0, 18.1, 0], [-0.1, 0, 17.5]], "electronic_permittivity_tensor": [[4.6, 0, -0.01], [0, 4.6, 0], [-0.01, 0, 4.57]], "born_charges_e": [{"site": "Sr", "mean": 2.51, "tensor": [[2.56, -0.14, -0.09], [-0.16, 2.5, 0.05], [0.05, 0.12, 2.48]]}, {"site": "In", "mean": 4.37, "tensor": [[4.37, -0.31, 0.46], [0.28, 4.38, 0.01], [-0.41, 0.09, 4.37]]}, {"site": "Os", "mean": 5.64, "tensor": [[5.67, -0.3, -0.47], [0.2, 5.6, -0.01], [0.37, -0.07, 5.64]]}, {"site": "O1", "mean": -2.51, "tensor": [[-1.8, -0.02, -0.41], [-0.07, -1.59, 0.11], [-0.51, 0.12, -4.13]]}, {"site": "O2", "mean": -2.5, "tensor": [[-3.19, 1.18, 0.25], [1.25, -2.64, -0.21], [0.26, -0.13, -1.68]]}, {"site": "O3", "mean": -2.51, "tensor": [[-2.58, -1.22, 0.25], [-1.21, -3.26, 0.36], [0.21, 0.28, -1.68]]}], "infrared_active_frequencies_cm-1": [89, 106, 108, 112, 120, 130, 139, 145, 149, 190, 209, 210, 211, 214, 224, 254, 262, 270, 272, 303, 317, 330, 344, 352, 357, 378, 419, 571, 574, 585, 586, 591, 593], "permittivity_that_each_adds": [0.0, 0.14, 0.19, 0.38, 0.0, 0.13, 1.06, 0.67, 0.54, 0.49, 1.16, 1.2, 0.89, 0.25, 0.02, 0.0, 0.0, 0.22, 0.17, 1.11, 0.39, 0.0, 0.71, 0.83, 0.11, 0.01, 0.06, 0.01, 0.68, 0.02, 0.65, 0.58, 0.0], "other_optical_frequencies_cm-1": [97, 112, 119, 138, 139, 141, 152, 162, 175, 213, 252, 279, 301, 342, 366, 386, 393, 419, 580, 580, 585, 715, 752, 777], "highest_polar_longitudinal_frequency_cm-1": 739}, "ground_state": {"method": "r²SCAN", "program": "dft", "energy_above_hull_meV_per_atom": 0, "magnetic_order": "antiferromagnetic"}, "notes_on_the_results": {"notes": ["Of the 12.7 that the ions add to the mean permittivity, 1.20 comes from the vibration at 210 cm⁻¹ (kinetic energy 66% In and 22% O), 1.16 from that at 209 cm⁻¹ (63% In, 20% O and 15% Os) and 1.11 from that at 303 cm⁻¹ (68% O and 29% Os). The lowest vibration that adds 0.1 or more is at 106 cm⁻¹ (41% In, 33% Os, 13% O and 13% Sr), and adds 0.14. The polar vibrations' mean frequency, weighted by what each adds and taken over inverse squares, is 201 cm⁻¹.", "The lowest optical vibration's kinetic energy is 49% Sr, 27% Os, 12% O and 12% In, and the highest one's 100% O.", "Where the gap without exact exchange is narrow or closed, as it is here, HSE06's electronic permittivity can be far off.", "The structure's symmetry forbids piezoelectricity.", "For comparison, the crystal was relaxed again and calculated wholly in PBEsol, with a U of 2.5 eV on Os. Its volume there is 1.0% smaller. Its gap on the k-mesh is then 1.21 eV. That gives a mean electronic permittivity of 5.65 and a static one of 18.4, with the lowest vibration at 86 cm⁻¹. That relaxation, and any run in PBEsol with phonons or Berry phases, count in this record's times, but not in its values.", "The remaining notes are on the crystal's structure and ground state.", "Learned potentials relaxed some other structures of this formula and put them higher, and DFT didn't calculate them, so one may still be lower.", "The ground state's band edges weren't searched for again with spin–orbit coupling, so its gap with that may be too wide.", "Without a U, the gap in r²SCAN of a compound with moments on an open d shell can be several times too narrow."]}, "run_times": {"this_property": ["r²SCAN finite-difference Γ-point phonons with their ground state (40 atoms, 48 k-points, spin-polarised): 76 min on 16 vCPUs (AMD EPYC).", "r²SCAN single point with Berry-phase polarisation, 61 runs (40 atoms, 5×5×5 k-mesh, spin-polarised): 65 s to 2.9 min each on 16 vCPUs (AMD EPYC), summing to 2.2 h.", "HSE06 single point (40 atoms, 16 k-points, spin-polarised): 1.8 min on 16 vCPUs (AMD EPYC).", "HSE06 DFPT permittivity and Born charges with their ground state (40 atoms, 16 k-points, further k-points of its own for the field's response, spin-polarised): 19 min on 32 vCPUs (AMD EPYC).", "PBEsol+U single point, 2 runs (40 atoms, spin-polarised): 17 s (16 k-points) and 40 s (90 k-points) on 16 vCPUs (AMD EPYC).", "PBEsol+U relaxation (40 atoms, 16 k-points, spin-polarised, 5 steps): 26 s on 16 vCPUs (AMD EPYC).", "PBEsol+U single point with band energies, 2 runs (40 atoms, 90 k-points, spin-polarised): 36 s (bands at 14 k-points) and 79 s (bands at 79 k-points) on 16 vCPUs (AMD EPYC).", "PBEsol+U DFPT Γ-point phonons, permittivity and Born charges with their ground state (40 atoms, 48 k-points, further k-points of its own for the field's response, spin-polarised): 12 min on 16 vCPUs (AMD EPYC).", "Together these used 71 vCPU-hours."]}}